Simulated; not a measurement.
{"formula": "CdInPSe", "space_group": "R3m", "property": "barrier to an ion's migration", "of": {"ion": "Cd", "charge": 2, "mechanism": "vacancy", "path": "the easiest"}, "method": {"name": "HSE06 in a supercell, on paths from nudged elastic bands in the learned potential PET-MAD", "program": "The DFT code, with UPET 0.3.1 and ASE 3.30 for the paths", "known_error": "In our tests on 21 barriers of charged defects in insulators, nearly all of them vacancies, HSE06 missed the measured one by 0.16 eV on average and was too low in 17, where r²SCAN missed by 0.13 eV."}, "notes": ["The barrier is the least energy, above the lowest form of one isolated vacancy, at which the hops that were found join into an endless path. The energy to make the vacancy, its binding to other defects, and zero-point motion are left out.", "The potential's own figures, the neighbours at the saddle and the size corrections come from structures that the learned potential PET-MAD relaxed and DFT didn't. The potential was trained on r²SCAN, and has no notion of charge.", "Each energy has its own size correction, for the strain between the defect and its periodic copies, which the potential finds in a cell of 256 atoms. By a sum over point charges, the charge's interaction with its copies makes the barrier too high by about 0.5 eV divided by the static permittivity, which wasn't calculated.", "HSE06 samples the supercell's whole zone with a mesh of 4 k-points.", "The search follows a limited number of forms and hops, and can miss a lower path.", "Fixed settings of the search for hops, unless a run says otherwise: BFGS relaxes the defect's forms to 0.015 eV/Å or for 150 steps, whichever comes first. Each hop is first relaxed halfway along, in up to 5 of the roomiest ways past the atoms in between. Only hops that may bear on a barrier, and a few more, get a band, by one of those ways. Another way gets one only if its middle lies below that band's top, so a lower way can be missed. A band starts with 5 to 9 images between its ends, and has springs of 1 eV/Å² and the improved tangent. FIRE moves it to 0.3 eV/Å or for 25 steps, and then, with its top image climbing and looser limits for the others, to 0.04 eV/Å or for 80 steps. A band that passes a resting place is split there. A top image that hasn't settled is then moved on its own, by BFGS. A hop is given up if its ends relax to other places, if over 0.12 eV/Å is left on its top image, or if an atom jumps over 2.2 Å between images. In a larger cell BFGS relaxes each form and saddle to 0.01 eV/Å or for 110 steps, with a saddle kept from moving along its unstable mode, or along its band if none is found. It counts as lost there if its fastest atom's distance to one of its 4 nearest neighbours changes by over 0.3 Å. Any band still running 120 minutes into the search is stopped, and so is any relaxation at 180 minutes.", "Fixed settings of the denser bands in PET-MAD: up to 12 hops that still have no saddle, and may decide the easiest path or the barrier that was asked for, get such bands from two starts, and keep the lower. Those have 7 to 35 images between their ends, whatever number the run has set, and springs of 5 eV/Å². FIRE moves them whole for up to 250 steps, and only then do their top images climb, by BFGS. They are given up 220 minutes into the search, and in this potential the search's other two limits on time are 180 minutes longer than usual.", "Fixed settings of DFT's correction of a hop: it takes up to 10 quasi-Newton steps, which start from the potential's force constants and move no atom over 0.2 Å. They end once the next is predicted to change the energy by under 0.02 eV, or 0.06 after the last that is allowed, and that change is added. A saddle whose first forces reach 0.15 eV/Å (rms) is also tested by a step off it, if any step is left. HSE06 takes its own such steps after the semilocal functional's, from that one's geometry and force constants wherever it has settled the cell."], "caution": "Some of these results are doubtful; see the notes after them.", "structure": {"cell": {"a": 4.211, "c": 20.953}, "sites": [["Cd", "3a", 0, 0, 0], ["In", "3a", 0, 0, 0.4903], ["P", "3a", 0, 0, 0.1207], ["Se", "3a", 0, 0, 0.6165]], "relaxed_in": "r²SCAN+rVV10", "starting_structure": "a calculated one, made by putting other elements into a structure from the Materials Project or the Crystallography Open Database and relaxing it with the learned potential PET-OMat"}, "values": {"barrier_eV": 1.08, "path_crosses_the_crystal": "in the ab plane", "hops_calculated_in_DFT": [{"between": "two Cd sites", "length_Å": 4.21, "direction": "along a", "saddle_above_the_lowest_form_eV": 1.08}], "neighbours_of_the_moving_ion": {"at_the_limiting_saddle": "1 Se at 2.52 Å and 2 P at 2.80 Å", "nearest_other_atom_there": "Se at 3.00 Å", "nearest_Se_there_had_they_not_moved": "2.18 Å", "nearest_Se_when_it_is_on_its_lattice_site": "3 at 2.65 Å"}, "size_correction_in_the_barrier_eV": -0.04, "by_the_learned_potential_alone": {"barrier_eV": 1.07, "energies_along_the_limiting_hop_without_size_correction_eV": [0.02, 0.17, 0.53, 0.94, 1.1, 0.91, 0.5, 0.16, 0.0], "limiting_hop_bows_by_Å": 0.6}}, "ground_state": {"method": "r²SCAN+rVV10", "program": "dft", "energy_above_hull_meV_per_atom": 18, "magnetic_order": "none"}, "notes_on_the_results": {"notes": ["The supercell has 64 atoms and repeats every 12.0 Å, with the crystal's lattice held. The vacancy is made by removing Cd²⁺, against a uniform background charge, so no polaron goes with it. The lattice is r²SCAN+rVV10's, and HSE06's own could give another barrier. Nothing is added to HSE06 for the dispersion forces that the ground state's method has. The potential has no notion of charge, so its own energies may be those of another charge.", "For the vacancy and the saddle, DFT's energy is that of a structure which the potential relaxed and DFT didn't, since DFT's forces on it were already small.", "For comparison, r²SCAN+rVV10 by the DFT code puts the limiting saddle 0.99 eV above the same form of the vacancy, with the same correction for the cell's size, where HSE06 has 1.08. r²SCAN+rVV10's forces were already small for the vacancy and the saddle, which it left as the potential had relaxed them.", "On the vacancy and the saddle as the potential had relaxed them, HSE06 found forces of 0.05 and 0.05 eV/Å (rms), for which the change from relaxing, under 0.02 eV, was only estimated.", "In the supercell the potential has 1.10 eV for the saddle that limits its own easiest path, and on the same structures, with no atom moved, a second potential, PET-OMat, has 1.03 eV.", "The remaining notes are on the crystal's structure and ground state.", "At its size, the gap in r²SCAN+rVV10 is typically 20 to 40% too narrow, by our tests, and can be under half the real one."]}, "run_times": {"this_property": ["HSE06 single point (4 atoms, 108 k-points): 15 s on 16 vCPUs (AMD EPYC).", "HSE06 single point, 2 runs (63 atoms, 4 k-points, charged cell): 71 to 95 s each on 32 vCPUs (AMD EPYC).", "r²SCAN+rVV10 single point (4 atoms, 108 k-points): 7 s on 4 vCPUs (Intel Xeon 6975P-C).", "r²SCAN+rVV10 single point, 2 runs (63 atoms, 4 k-points, charged cell): 17 to 21 s each on 16 vCPUs (AMD EPYC).", "The learned potential PET-MAD, relaxations and nudged elastic bands for a vacancy's hops, then single points of the smaller cell in PET-OMat (63 atoms, at least 1 path, minima and saddles relaxed again with 255 atoms): 86 s on 16 vCPUs (AMD EPYC).", "The learned potential PET-MAD, finite-difference Hessian to precondition DFT's steps, 2 runs (63 atoms): 58 to 59 s each on 4 vCPUs (AMD EPYC).", "Together these used 2.2 vCPU-hours."]}}